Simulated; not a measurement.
{"formula": "Cs2B2S3O13", "space_group": "P2_1/c", "property": "electric field gradients and quadrupole couplings", "method": {"name": "r²SCAN", "program": "dft", "known_error": "In our tests on 74 crystals, 83 quadrupole couplings of various elements lay typically 10% from the measured ones, and within 25% four times in five, though small ones can be far off."}, "notes": ["The gradients are for atoms at rest. Vzz is the tensor's principal value of largest size. A coupling is the size of eQVzz/h, for the isotope's tabulated quadrupole moment Q (Stone, IAEA, INDC(NDS)-0833, 2021). A site's number counts its element's sites in the structure's order.", "The remaining notes are on the crystal's structure and ground state.", "The gap in r²SCAN is typically 20 to 30% too narrow, by our tests."], "caution": "Some of these results are doubtful; see the notes after them.", "structure": {"cell": {"a": 14.856, "b": 6.732, "c": 12.498, "beta": 104.34}, "sites": [["Cs", "4e", 0.0082, 0.2263, 0.1377], ["Cs", "4e", 0.3823, 0.1711, 0.2359], ["B", "4e", 0.2518, 0.6368, 0.9806], ["B", "4e", 0.2577, 0.5474, 0.3761], ["S", "4e", 0.1786, 0.2416, 0.4537], ["S", "4e", 0.1927, 0.6842, 0.1664], ["S", "4e", 0.4142, 0.7453, 0.458], ["O", "4e", 0.0912, 0.1889, 0.8859], ["O", "4e", 0.1001, 0.6584, 0.0973], ["O", "4e", 0.1855, 0.0222, 0.4248], ["O", "4e", 0.1923, 0.2314, 0.0705], ["O", "4e", 0.206, 0.5236, 0.2567], ["O", "4e", 0.2171, 0.6792, 0.4365], ["O", "4e", 0.2155, 0.6241, 0.7154], ["O", "4e", 0.2605, 0.164, 0.917], ["O", "4e", 0.2654, 0.6229, 0.1036], ["O", "4e", 0.344, 0.5865, 0.9613], ["O", "4e", 0.3556, 0.5939, 0.3761], ["O", "4e", 0.4457, 0.6571, 0.5654], ["O", "4e", 0.4823, 0.6755, 0.9063]], "relaxed_in": "r²SCAN", "starting_structure": "a calculated one from the Materials Project"}, "values": {"sites": {"Cs1": {"Vzz_1e21_V_per_m2": -8.11, "asymmetry": 0.75, "isotope": "133Cs", "quadrupole_coupling_size_MHz": 0.673, "highest_NQR_line_MHz": 0.136}, "Cs2": {"Vzz_1e21_V_per_m2": 4.13, "asymmetry": 0.78, "isotope": "133Cs", "quadrupole_coupling_size_MHz": 0.343, "highest_NQR_line_MHz": 0.069}, "B1": {"Vzz_1e21_V_per_m2": -0.87, "asymmetry": 0.3, "Vzz_axis": "towards a neighbouring O", "isotope": "11B", "quadrupole_coupling_size_MHz": 0.852, "highest_NQR_line_MHz": 0.433}, "B2": {"Vzz_1e21_V_per_m2": -0.85, "asymmetry": 0.08, "Vzz_axis": "towards a neighbouring O", "isotope": "11B", "quadrupole_coupling_size_MHz": 0.838, "highest_NQR_line_MHz": 0.419}, "S1": {"Vzz_1e21_V_per_m2": -5.71, "asymmetry": 0.47, "isotope": "33S", "quadrupole_coupling_size_MHz": 9.59, "highest_NQR_line_MHz": 4.97}, "S2": {"Vzz_1e21_V_per_m2": -6.1, "asymmetry": 0.36, "isotope": "33S", "quadrupole_coupling_size_MHz": 10.2, "highest_NQR_line_MHz": 5.23}, "S3": {"Vzz_1e21_V_per_m2": -6.33, "asymmetry": 0.88, "isotope": "33S", "quadrupole_coupling_size_MHz": 10.6, "highest_NQR_line_MHz": 5.96}, "O1": {"Vzz_1e21_V_per_m2": 12.7, "asymmetry": 0.08, "isotope": "17O", "quadrupole_coupling_size_MHz": 7.86, "highest_NQR_line_MHz": 2.35}, "O2": {"Vzz_1e21_V_per_m2": 12.6, "asymmetry": 0.09, "isotope": "17O", "quadrupole_coupling_size_MHz": 7.78, "highest_NQR_line_MHz": 2.33}, "O3": {"Vzz_1e21_V_per_m2": 15.8, "asymmetry": 0.4, "isotope": "17O", "quadrupole_coupling_size_MHz": 9.76, "highest_NQR_line_MHz": 2.84}, "O4": {"Vzz_1e21_V_per_m2": 12.2, "asymmetry": 0.01, "isotope": "17O", "quadrupole_coupling_size_MHz": 7.55, "highest_NQR_line_MHz": 2.26}, "O5": {"Vzz_1e21_V_per_m2": 15.6, "asymmetry": 0.37, "isotope": "17O", "quadrupole_coupling_size_MHz": 9.68, "highest_NQR_line_MHz": 2.83}, "O6": {"Vzz_1e21_V_per_m2": 11.0, "asymmetry": 0.47, "isotope": "17O", "quadrupole_coupling_size_MHz": 6.8, "highest_NQR_line_MHz": 1.96}, "O7": {"Vzz_1e21_V_per_m2": 12.2, "asymmetry": 0.0, "isotope": "17O", "quadrupole_coupling_size_MHz": 7.53, "highest_NQR_line_MHz": 2.26}, "O8": {"Vzz_1e21_V_per_m2": 15.5, "asymmetry": 0.55, "isotope": "17O", "quadrupole_coupling_size_MHz": 9.58, "highest_NQR_line_MHz": 2.73}, "O9": {"Vzz_1e21_V_per_m2": 15.9, "asymmetry": 0.51, "isotope": "17O", "quadrupole_coupling_size_MHz": 9.82, "highest_NQR_line_MHz": 2.81}, "O10": {"Vzz_1e21_V_per_m2": 15.1, "asymmetry": 0.6, "isotope": "17O", "quadrupole_coupling_size_MHz": 9.32, "highest_NQR_line_MHz": 2.64}, "O11": {"Vzz_1e21_V_per_m2": 15.2, "asymmetry": 0.56, "isotope": "17O", "quadrupole_coupling_size_MHz": 9.42, "highest_NQR_line_MHz": 2.68}, "O12": {"Vzz_1e21_V_per_m2": 12.5, "asymmetry": 0.04, "isotope": "17O", "quadrupole_coupling_size_MHz": 7.71, "highest_NQR_line_MHz": 2.31}, "O13": {"Vzz_1e21_V_per_m2": 12.7, "asymmetry": 0.15, "isotope": "17O", "quadrupole_coupling_size_MHz": 7.85, "highest_NQR_line_MHz": 2.34}}}, "ground_state": {"method": "r²SCAN", "program": "dft", "energy_above_hull_meV_per_atom": 0, "magnetic_order": "none"}, "notes_on_the_results": {"notes": ["By Löwdin's projections, B1's p orbital along the axis of Vzz holds 0.60 electrons, and the two across it 0.57 each on average; B2's p orbital along the axis of Vzz holds 0.60 electrons, and the two across it 0.57 each on average. These counts move charge from anions to cations, so they compare only between sites with like neighbours, and to about 0.03 electron. In our tests an imbalance of under 0.2 electron followed the gradient poorly.", "Where the asymmetry is near 1, Vzz's sign and axis say little."]}, "run_times": {"this_property": ["r²SCAN single point with electric field gradients (80 atoms, 36 k-points): 75 s on 16 vCPUs (Intel Xeon).", "r²SCAN single point (80 atoms, 36 k-points): 59 s on 16 vCPUs (AMD EPYC).", "Together these used 36 vCPU-minutes."]}}